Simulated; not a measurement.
{"formula": "SrGe7N10", "space_group": "Pc", "property": "orbital make-up of the electronic states", "method": {"name": "r²SCAN, with Löwdin's projections of the states", "program": "our DFT code", "known_error": "In our tests on 61 crystals, our DFT code and VASP agreed within 0.05 eV on a centre and 1 point on a share nine times in ten, but another choice of orbitals often changes a share by 10 to 60% of itself, and typically moves a centre by 0.1 eV, or by 0.3 for an early metal's d and 0.7 for a metal's p."}, "notes": ["Our DFT code projects the states on free atoms' orbitals, made orthogonal by Löwdin's method, and our own script averages over energy, so counts and shares are approximate.", "A shell's centre is the mean energy of the middle 80% of its filled states, over all its element's atoms, and its marks are the means around their 10% and 90% points. Its count includes its share of the bonds, so a formally empty shell has one too.", "What a shell has below the lowest energy that is counted, as in the 2s bands of N, O and F, is left out, so its count can be short.", "Energies are from the valence-band top, and states are counted down to −12 eV, or −17 for Ge 4s. A shell may have gaps between its marks, so its centre is a mean and needn't be a level. Weight in a distant band can pull a mark far out, and the centre too.", "The shares of the highest filled and the lowest empty state are means over any states that are degenerate with them. Those within 0.3 eV can differ, since a flatter band nearby can outweigh that state.", "The empty d shell of Sr is projected on for the shares, and not for the counts.", "The d shell of Sr is wide enough to take in part of the neighbours' states, so its weight in the filled states can be too high.", "The remaining notes are on the crystal's structure and ground state.", "The gap in r²SCAN is typically 20 to 30% too narrow, by our tests."], "caution": "Some of these results are doubtful; see the notes after them.", "values": {"filled_shells": {"Ge 4s": {"electrons_per_atom": 0.8, "centre_eV": -9.85, "lower_mark_eV": -16.2, "upper_mark_eV": -5.2}, "Ge 4p": {"electrons_per_atom": 1.2, "centre_eV": -4.41, "lower_mark_eV": -7.2, "upper_mark_eV": -2.0}, "N 2p": {"electrons_per_atom": 4.4, "centre_eV": -2.95, "lower_mark_eV": -7.3, "upper_mark_eV": -0.5}}, "shares_within_0.3_eV_of_the_valence_band_top_percent": {"N 2p": 92, "Ge 4p": 2, "Sr 4d": 2, "the rest": 3}, "shares_within_0.3_eV_of_the_conduction_band_bottom_percent": {"Ge 4s": 31, "N 2p": 9, "Ge 4p": 2, "Sr 4d": 1, "the rest": 58}, "shares_of_the_highest_filled_state_percent": {"N 2p": 94, "Sr 4d": 2, "Ge 4p": 1, "the rest": 3}, "shares_of_the_lowest_empty_state_percent": {"Ge 4s": 32, "N 2p": 5, "Ge 4p": 1, "the rest": 62}}, "structure": {"cell": {"a": 7.207, "b": 7.114, "c": 10.16, "beta": 105.74}, "sites": [["Sr", "2a", -0.0073, 0.0272, -0.0067], ["Ge", "2a", 0.0631, 0.3737, 0.3221], ["Ge", "2a", 0.2481, 0.3642, 0.641], ["Ge", "2a", 0.3714, 0.0293, 0.3081], ["Ge", "2a", 0.428, 0.3696, 0.9458], ["Ge", "2a", 0.5663, 0.0281, 0.6181], ["Ge", "2a", 0.6172, 0.3782, 0.2503], ["Ge", "2a", 0.8031, 0.3935, 0.5598], ["N", "2a", 0.0265, 0.3742, 0.5], ["N", "2a", 0.1455, 0.1422, 0.2944], ["N", "2a", 0.2057, 0.4131, 0.8093], ["N", "2a", 0.3424, 0.1262, 0.6546], ["N", "2a", 0.4147, 0.4602, 0.1108], ["N", "2a", 0.4614, 0.1162, 0.9627], ["N", "2a", 0.5993, 0.1253, 0.2735], ["N", "2a", 0.6286, 0.5, 0.9096], ["N", "2a", 0.7745, 0.1562, 0.6116], ["N", "2a", 0.8336, 0.4165, 0.1908]], "relaxed_in": "r²SCAN", "starting_structure": "a calculated one from the Materials Project"}, "ground_state": {"method": "r²SCAN", "program": "our DFT code", "energy_above_hull_meV_per_atom": 35, "magnetic_order": "none"}, "notes_on_the_results": {"notes": ["The rest of the states lies in shells that aren't named, such as most elements' outer s, or in no orbital, as between the atoms. At the conduction-band bottom it is so large that the named shells are a poor description. Most metals' empty p shells aren't projected on, so their neighbours' counts and shares take in part of that weight."]}, "run_times": {"this_property": ["Our DFT code, r²SCAN single point with density of states, 2 runs (36 atoms, 48 k-points, 384-point k-mesh for the density of states): 3.0 to 5.0 min each on 16 vCPUs.", "Of these, the runs added for the analysis of the shells (methods run: r²SCAN) used 48 vCPU-minutes.", "Of these, the runs added for the analysis of the band edges (methods run: r²SCAN) used 79 vCPU-minutes.", "A calculation may also rest on runs that weren't added for it."]}}